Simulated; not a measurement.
{"formula": "C8H9BrF3NO", "space_group": "P1", "property": "refractive index and optical absorption", "method": {"name": "r²SCAN+rVV10 by independent particles, moved to HSE06's gap, without excitons, local fields, phonons or spin–orbit coupling", "program": "dft", "known_error": "In our tests on three crystals of molecules or rare-gas atoms the refractive index was 6 to 9% too high, partly because their relaxed cells are denser than the measured ones."}, "notes": ["Local fields, which are strong in a molecule or a molecular ion, would lower the index most along its bonds, and can halve the birefringence, though they hardly changed a carbonate's.", "The onsets rest on HSE06's gap, which is too narrow in such crystals, and leave out excitons, which lower a real edge and so take back much of that error, or reverse it. In our two tests, that gap lay 0.3 and 0.4 eV above the measured edge of absorption.", "Coordinates of k are in the reciprocal axes of the conventional cell.", "The remaining notes are on the crystal's structure and ground state.", "In a crystal of molecules, the gap in r²SCAN+rVV10 was typically 35 to 45% narrower than by G₀W₀ in our tests."], "caution": "The crystal's structure or ground state is in some doubt; see the notes after the results.", "values": {"refractive_index_at_long_wavelengths": 1.65, "electronic_permittivity": 2.71, "refractive_index_at_589_nm": 1.67, "refractive_index_at_589_nm_by_polarisation": {"nearly perpendicular to the ab plane": 1.6, "at 6° from a": 1.66, "at 21° from b": 1.74}, "birefringence_at_long_wavelengths": 0.129, "birefringence_at_589_nm": 0.145, "abbe_number": 40, "onset_of_direct_absorption_at_1_per_μm_eV": 5.35, "onset_above_band_gap_eV": 0.08, "onset_of_direct_absorption_at_10_per_μm_eV": 5.44, "direct_absorption_at_589_nm_per_μm": 0, "efficiency_of_an_ideal_solar_cell_0.5_μm_thick_by_direct_absorption_percent": 0.0}, "structure": {"cell": {"a": 4.954, "b": 7.467, "c": 13.318, "alpha": 102.26, "beta": 92.65, "gamma": 106.15}, "sites": [["C", "1a", 0, 0, 0], ["C", "1a", 0.0297, 0.9587, 0.4654], ["C", "1a", 0.0701, 0.3502, 0.3986], ["C", "1a", 0.1047, 0.4802, 0.3234], ["C", "1a", 0.174, 0.1399, 0.9664], ["C", "1a", 0.2308, 0.7697, 0.902], ["C", "1a", 0.2902, 0.9011, 0.8277], ["C", "1a", 0.3666, 0.113, 0.8847], ["C", "1a", 0.5399, 0.4031, 0.6808], ["C", "1a", 0.583, 0.2983, 0.7657], ["C", "1a", 0.6476, 0.2579, 0.2284], ["C", "1a", 0.7057, 0.1159, 0.262], ["C", "1a", 0.819, 0.4636, 0.2688], ["C", "1a", 0.8986, 0.8422, 0.5437], ["C", "1a", 0.9435, 0.1386, 0.3421], ["C", "1a", 0.9778, 0.7927, 0.9585], ["H", "1a", 0.1074, 0.0858, 0.304], ["H", "1a", 0.102, 0.8691, 0.7733], ["H", "1a", 0.1916, 0.6208, 0.8602], ["H", "1a", 0.2117, 0.6284, 0.364], ["H", "1a", 0.1634, 0.2426, 0.7866], ["H", "1a", 0.2718, 0.366, 0.4415], ["H", "1a", 0.2381, 0.4392, 0.2649], ["H", "1a", 0.4146, 0.805, 0.9593], ["H", "1a", 0.4623, 0.881, 0.7824], ["H", "1a", 0.4748, 0.2251, 0.1679], ["H", "1a", 0.5857, 0.1625, 0.921], ["H", "1a", 0.6455, 0.9978, 0.4333], ["H", "1a", 0.6996, 0.538, 0.3213], ["H", "1a", 0.7811, 0.7221, 0.9068], ["H", "1a", 0.8443, 0.5339, 0.2041], ["H", "1a", 0.9294, 0.3871, 0.455], ["H", "1a", 0.8744, 0.0358, 0.0616], ["H", "1a", 0.9579, 0.7219, 0.023], ["O", "1a", 0.2816, 0.9872, 0.4553], ["O", "1a", 0.8211, 0.2891, 0.7872], ["N", "1a", 0.3543, 0.2287, 0.8098], ["N", "1a", 0.8487, 0.0204, 0.4156], ["Br", "1a", 0.2113, 0.4018, 0.0306], ["Br", "1a", 0.4914, 0.8554, 0.1999], ["F", "1a", 0.0743, 0.753, 0.574], ["F", "1a", 0.2675, 0.3719, 0.648], ["F", "1a", 0.6696, 0.3475, 0.5994], ["F", "1a", 0.6513, 0.7094, 0.5033], ["F", "1a", 0.6556, 0.5937, 0.7165], ["F", "1a", 0.8475, 0.959, 0.6277]], "relaxed_in": "r²SCAN+rVV10", "starting_structure": "a measured one from the Crystallography Open Database"}, "ground_state": {"method": "r²SCAN+rVV10", "program": "dft", "energy_above_hull_meV_per_atom": 280, "magnetic_order": "none"}, "notes_on_the_results": {"notes": ["Every transition is moved up by 0.95 eV, which makes the least direct gap 5.35 eV, as in HSE06. The band gap in HSE06 is 5.27 eV, and without phonons nothing is absorbed between the two.", "The transition across r²SCAN+rVV10's least direct gap, at the zone-boundary point k = (0, 0.5, 0), is weak: its Kane energy 2|p|²/m is 0.47 eV, as a mean over polarisations. The first transition at that point whose mean Kane energy is 1 eV or more lies 0.97 eV higher. But absorption is strong just above that gap, so the transition across the least direct gap doesn't describe the edge.", "Some polarisation reaches 1 per μm at 5.35 eV, and at 5.48 eV all of them do, a spread of 0.12 eV. The first polarisation lies at 15° from b and the last at 20° from c, 86° apart.", "Up to 12 eV, the mean ε₂, smoothed by 0.1 eV, has peaks of 2.9 at 6.2 eV, 1.2 at 8.0 eV, 2.1 at 9.9 eV and 2.4 at 11.0 eV.", "The remaining notes are on the crystal's structure and ground state.", "The crystal's relaxation moved far from the starting structure.", "Its volume ends 8% smaller than in the measured structure from which it began. The calculation leaves out thermal and zero-point expansion."]}, "run_times": {"this_property": ["HSE06 single point with band energies (46 atoms, 18 k-points, bands at 6 k-points): 36 s on 16 vCPUs (AMD EPYC).", "r²SCAN+rVV10 single point with independent-particle optics (46 atoms, 40 k-points, 192 bands, k·p interpolation between the k-points): 53 s on 16 vCPUs (Intel Xeon).", "r²SCAN+rVV10 single point with independent-particle optics (46 atoms, 40 k-points, 1 k-point for the optics, 70 empty bands): 39 s on 16 vCPUs (AMD EPYC).", "Together these used 34 vCPU-minutes."]}}